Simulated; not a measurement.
{"material": "amorphous Nb₀.₈Y₀.₂O₂.₃ on Si", "family": "amorphous insulators on silicon, germanium and other cubic channels", "design": {"channel": "Si", "host": "Nb", "guest": "Y", "share": 0.2, "nitrogen": 0}, "what": "one periodic stack of amorphous Nb₀.₈Y₀.₂O₂.₃ and Si(001), with two interfaces", "formula": "Nb27Y7O94Si88", "method": "A stack is periodic, with two abrupt interfaces on Si(001), and has no native oxide, interlayer, hydrogen or fixed charge. The insulator has just enough extra anions to take the electrons of the faces' cut bonds. The insulator was melted and quenched between the faces by the learned potential PET-MAD, with every mass set to 25 u, under restraints that keep the channel whole, its back bonds free of anions, the anions apart and the film unpolarised. Then r²SCAN relaxed it for up to about eight steps at one k-point, with the channel's inner planes held, and lined up the two sides by the potentials at their atoms. The insulator's edges are medians over 6 cells of the glass alone, which PET-MAD quenched and r²SCAN relaxed. They are from PBE0 with 1/ε∞ of exact exchange, in one snapshot of PET-MAD's zero-point and 300 K vibrations. The channel's edges are HSE06's at r²SCAN's lattice, with the valence edge raised as spin–orbit coupling raises r²SCAN's. The code is our DFT code, but for the channel's lattice and spin–orbit shift and the glass's ε∞, which are VASP's.", "check_against_measurements": {"summary": "This method failed its check, against internal photoemission from one group on 12 channels and photoemission from seven groups on silicon. Between channels, a change in the insulator's conduction edge over the channel's valence edge was 0.68 eV off (root mean square), where 0.5 was allowed and predicting no change gives 0.70. A change of insulator was 0.69 eV off for electrons, against 0.64, and 0.87 for holes, against 0.92. Without silica, both were about twice as far off as predicting no change. Against internal photoemission, the conduction edges of insulators other than silica lay 0.5 eV too low on silicon, on average, and 0.5 eV too high on germanium. Barriers for holes were 0.7 eV too high on average, and Al₂O₃'s and HfO₂'s on silicon 0.9 to 2.3 eV too high. Nine of the alloy channels weren't compared, SiGe among them. The channel's gap, which the barrier for electrons subtracts, is unchecked, as are the density, the permittivity and the bonds.", "properties": {}}, "caveats": ["The potential feels no long-range field, and it sets where the ions near the interface end up, and so the interface's dipole. Melting eight pairs again in r²SCAN moved their mean barriers by up to 0.7 eV, and the standard errors leave that out.", "A stack has a gap if r²SCAN gives it over 0.3 eV at its one k-point. The others are averaged in, and the mean is unsound if they are the majority.", "By our own rule, a cell is partly crystallised if its cations' strongest Bragg peak is over half a perfect crystal's. Glassy ones have 0.15 to 0.4 of it, and some lie between.", "The hybrid's gaps of these glasses can miss those of real films by about 2 eV either way. Silica's is 9.9 eV against a measured 8.9 (Afanas'ev and Stesmans, 2000)."], "this_stack": {"electron_barrier_ev": 0.225, "hole_barrier_ev": 3.96, "r2scan_gap_at_one_k_point_ev": 0.461}, "mean_of_all_stacks": {"electron_barrier_ev": null, "hole_barrier_ev": null, "percent_with_a_gap": 30.0}, "partly_crystallised": false, "strongest_bragg_peak_of_the_cations": 0.305, "mean_atom_of_the_channel_faces": {"bonds_to_insulator_anions": 2.0, "bonds_to_insulator_cations": 0.0, "bonds_along_the_face": 0.0, "share_with_under_four_bonds": 0.0}, "largest_force_left_ev_angstrom": 0.223, "quench_ps": 13.8, "structure_from_learned_potential": {"lattice_angstrom": [[10.88, 0.0, 0.0], [0.0, 10.88, 0.0], [0.0, 0.0, 35.242]], "sites_fractional": [["Si", 0.0123, 0.0338, 0.3851], ["Si", 0.2169, 0.2401, 0.3859], ["Si", 0.9834, 0.4723, 0.3846], ["Si", 0.2778, 0.7663, 0.3848], ["Si", 0.4832, 0.9711, 0.3847], ["Si", 0.7789, 0.2669, 0.3843], ["Si", 0.5094, 0.5326, 0.3861], ["Si", 0.7155, 0.738, 0.3855], ["Si", 0.1195, 0.3728, 0.3432], ["Si", 0.3725, 0.1277, 0.352], ["Si", 0.1227, 0.8774, 0.3516], ["Si", 0.3772, 0.6303, 0.3433], ["Si", 0.6217, 0.3773, 0.3519], ["Si", 0.8783, 0.1312, 0.3428], ["Si", 0.6185, 0.8718, 0.343], ["Si", 0.8719, 0.6276, 0.3517], ["Si", 0.0005, 0.2508, 0.3048], ["Si", 0.2495, 0.001, 0.311], ["Si", 0.9991, 0.7506, 0.3116], ["Si", 0.2498, 0.5003, 0.308], ["Si", 0.4991, 0.2505, 0.3117], ["Si", 0.7497, 0.0001, 0.3081], ["Si", 0.4993, 0.7495, 0.305], ["Si", 0.7487, 0.5005, 0.311], ["Si", 0.125, 0.125, 0.2701], ["Si", 0.375, 0.375, 0.2701], ["Si", 0.125, 0.625, 0.2701], ["Si", 0.375, 0.875, 0.2701], ["Si", 0.625, 0.125, 0.2701], ["Si", 0.875, 0.375, 0.2701], ["Si", 0.625, 0.625, 0.2701], ["Si", 0.875, 0.875, 0.2701], ["Si", 0.0, 0.0, 0.2315], ["Si", 0.25, 0.25, 0.2315], ["Si", 0.0, 0.5, 0.2315], ["Si", 0.25, 0.75, 0.2315], ["Si", 0.5, 0.0, 0.2315], ["Si", 0.75, 0.25, 0.2315], ["Si", 0.5, 0.5, 0.2315], ["Si", 0.75, 0.75, 0.2315], ["Si", 0.125, 0.375, 0.1929], ["Si", 0.375, 0.125, 0.1929], ["Si", 0.125, 0.875, 0.1929], ["Si", 0.375, 0.625, 0.1929], ["Si", 0.625, 0.375, 0.1929], ["Si", 0.875, 0.125, 0.1929], ["Si", 0.625, 0.875, 0.1929], ["Si", 0.875, 0.625, 0.1929], ["Si", 0.0, 0.25, 0.1544], ["Si", 0.25, 0.0, 0.1544], ["Si", 0.0, 0.75, 0.1544], ["Si", 0.25, 0.5, 0.1544], ["Si", 0.5, 0.25, 0.1544], ["Si", 0.75, 0.0, 0.1544], ["Si", 0.5, 0.75, 0.1544], ["Si", 0.75, 0.5, 0.1544], ["Si", 0.125, 0.125, 0.1158], ["Si", 0.375, 0.375, 0.1158], ["Si", 0.125, 0.625, 0.1158], ["Si", 0.375, 0.875, 0.1158], ["Si", 0.625, 0.125, 0.1158], ["Si", 0.875, 0.375, 0.1158], ["Si", 0.625, 0.625, 0.1158], ["Si", 0.875, 0.875, 0.1158], ["Si", 0.9952, 0.0031, 0.0776], ["Si", 0.2455, 0.2561, 0.0794], ["Si", 0.9953, 0.5049, 0.0744], ["Si", 0.2471, 0.7524, 0.0753], ["Si", 0.5015, 0.9969, 0.0756], ["Si", 0.7485, 0.2513, 0.0769], ["Si", 0.4936, 0.5077, 0.0795], ["Si", 0.7498, 0.7486, 0.0741], ["Si", 0.1349, 0.386, 0.0387], ["Si", 0.3634, 0.1252, 0.0429], ["Si", 0.1099, 0.8738, 0.038], ["Si", 0.3803, 0.6297, 0.0374], ["Si", 0.6104, 0.3763, 0.0434], ["Si", 0.8754, 0.1301, 0.0374], ["Si", 0.6284, 0.8774, 0.0334], ["Si", 0.8645, 0.6178, 0.031], ["Si", 0.029, 0.2399, 0.0035], ["Si", 0.2174, 0.0268, 0.0049], ["Si", 0.9692, 0.775, 0.9945], ["Si", 0.2832, 0.4856, 0.9975], ["Si", 0.4687, 0.267, 0.0064], ["Si", 0.773, 0.9933, 0.9949], ["Si", 0.5234, 0.7263, 0.9952], ["Si", 0.7017, 0.4955, 0.9964], ["O", 0.2812, 0.8264, 0.8974], ["Nb", 0.493, 0.6508, 0.8225], ["O", 0.7746, 0.2717, 0.6342], ["O", 0.6295, 0.6553, 0.653], ["O", 0.0255, 0.6325, 0.546], ["O", 0.342, 0.6723, 0.8411], ["O", 0.0766, 0.729, 0.8611], ["Nb", 0.9715, 0.1265, 0.8522], ["O", 0.5841, 0.5633, 0.8598], ["O", 0.8608, 0.2018, 0.818], ["Nb", 0.7526, 0.6145, 0.6919], ["O", 0.3758, 0.3696, 0.9879], ["Nb", 0.6806, 0.2285, 0.9374], ["O", 0.9449, 0.0775, 0.6111], ["O", 0.9208, 0.9998, 0.4202], ["O", 0.4457, 0.4929, 0.7946], ["O", 0.6161, 0.6123, 0.9814], ["O", 0.9808, 0.1328, 0.7535], ["Nb", 0.3383, 0.8802, 0.7358], ["Nb", 0.2436, 0.5057, 0.4371], ["Y", 0.7034, 0.918, 0.8768], ["O", 0.4467, 0.8152, 0.622], ["O", 0.2289, 0.4742, 0.5757], ["Nb", 0.968, 0.3592, 0.9151], ["O", 0.2299, 0.517, 0.4896], ["Nb", 0.6222, 0.7869, 0.6191], ["O", 0.3781, 0.8709, 0.3983], ["O", 0.8354, 0.4794, 0.905], ["O", 0.1734, 0.1852, 0.6032], ["O", 0.8437, 0.574, 0.829], ["O", 0.8049, 0.0694, 0.6788], ["O", 0.2921, 0.7183, 0.5464], ["Nb", 0.7902, 0.0953, 0.6287], ["O", 0.0293, 0.3353, 0.6509], ["O", 0.5834, 0.8061, 0.8336], ["O", 0.8692, 0.5353, 0.6599], ["Nb", 0.1943, 0.5875, 0.5403], ["O", 0.4158, 0.8048, 0.7801], ["Nb", 0.4463, 0.1325, 0.8667], ["O", 0.5031, 0.102, 0.6797], ["O", 0.7132, 0.0604, 0.5751], ["O", 0.534, 0.9631, 0.9037], ["O", 0.6046, 0.061, 0.8352], ["O", 0.4653, 0.7906, 0.9575], ["O", 0.7379, 0.0652, 0.955], ["O", 0.1276, 0.7333, 0.7881], ["O", 0.1119, 0.2394, 0.8134], ["O", 0.8682, 0.8826, 0.9832], ["O", 0.5707, 0.224, 0.8973], ["Y", 0.3874, 0.9003, 0.5633], ["Nb", 0.2861, 0.5723, 0.7109], ["O", 0.2469, 0.3328, 0.4216], ["O", 0.8495, 0.6196, 0.739], ["O", 0.0145, 0.863, 0.5912], ["Y", 0.1576, 0.6589, 0.9171], ["O", 0.6161, 0.6319, 0.399], ["Nb", 0.3837, 0.9185, 0.927], ["O", 0.7488, 0.8292, 0.4208], ["O", 0.4896, 0.3023, 0.7399], ["O", 0.7413, 0.0127, 0.4862], ["O", 0.8788, 0.372, 0.398], ["O", 0.8785, 0.0116, 0.875], ["O", 0.8181, 0.246, 0.9057], ["O", 0.5745, 0.0056, 0.4197], ["O", 0.0783, 0.477, 0.9036], ["Nb", 0.022, 0.6492, 0.8179], ["O", 0.7451, 0.1762, 0.4195], ["O", 0.0795, 0.0143, 0.8264], ["Nb", 0.9151, 0.758, 0.5676], ["O", 0.7898, 0.718, 0.6005], ["O", 0.3824, 0.9909, 0.8323], ["O", 0.4674, 0.8689, 0.6962], ["O", 0.3216, 0.2796, 0.6762], ["Nb", 0.7555, 0.5849, 0.8726], ["O", 0.7335, 0.7855, 0.7106], ["Y", 0.2139, 0.3621, 0.6298], ["O", 0.7062, 0.3731, 0.7752], ["O", 0.2389, 0.5294, 0.6634], ["O", 0.0735, 0.5065, 0.4204], ["O", 0.6723, 0.4767, 0.7076], ["O", 0.67, 0.8975, 0.7695], ["O", 0.4168, 0.5025, 0.4218], ["O", 0.4533, 0.5472, 0.7183], ["O", 0.0977, 0.4991, 0.8182], ["Nb", 0.747, 0.0042, 0.4351], ["O", 0.8251, 0.8423, 0.5319], ["O", 0.0337, 0.7299, 0.9566], ["O", 0.251, 0.7472, 0.7161], ["O", 0.7121, 0.1327, 0.7491], ["O", 0.9806, 0.3175, 0.9664], ["O", 0.2578, 0.2096, 0.7547], ["Nb", 0.5265, 0.9548, 0.8003], ["O", 0.2042, 0.9855, 0.5555], ["Nb", 0.5615, 0.4508, 0.7541], ["Y", 0.2239, 0.8501, 0.8298], ["O", 0.7697, 0.7381, 0.8917], ["O", 0.2431, 0.6761, 0.4205], ["O", 0.2188, 0.9595, 0.7689], ["O", 0.5156, 0.9862, 0.522], ["O", 0.6247, 0.6296, 0.7771], ["O", 0.5979, 0.8174, 0.5647], ["O", 0.2509, 0.555, 0.9594], ["O", 0.3782, 0.2542, 0.8396], ["Nb", 0.3955, 0.972, 0.6522], ["O", 0.2269, 0.9434, 0.6344], ["O", 0.1178, 0.1334, 0.3989], ["O", 0.4318, 0.0449, 0.6073], ["O", 0.0487, 0.2296, 0.8883], ["O", 0.2936, 0.026, 0.7004], ["O", 0.8827, 0.784, 0.7998], ["Nb", 0.8196, 0.2391, 0.7654], ["O", 0.8787, 0.3228, 0.7189], ["O", 0.5438, 0.1984, 0.9734], ["O", 0.1212, 0.1306, 0.9882], ["O", 0.2896, 0.9663, 0.9696], ["O", 0.4679, 0.0294, 0.7548], ["O", 0.674, 0.9323, 0.6397], ["Nb", 0.126, 0.0258, 0.5993], ["Y", 0.251, 0.3834, 0.8013], ["Nb", 0.3839, 0.1858, 0.7132], ["O", 0.7102, 0.3862, 0.9633], ["Nb", 0.6729, 0.9562, 0.5365], ["O", 0.2155, 0.4728, 0.7455], ["Y", 0.6483, 0.9782, 0.7104], ["Nb", 0.7608, 0.7404, 0.7677], ["O", 0.3346, 0.0837, 0.9033], ["Nb", 0.8789, 0.3618, 0.6681], ["Nb", 0.1274, 0.1145, 0.7779]]}, "structure_after_r2scan": {"lattice_angstrom": [[10.88, 0.0, 0.0], [0.0, 10.88, 0.0], [0.0, 0.0, 35.242]], "sites_fractional": [["Si", 0.0174, 0.032, 0.3846], ["Si", 0.2202, 0.2355, 0.385], ["Si", 0.9873, 0.4685, 0.3853], ["Si", 0.284, 0.7648, 0.3857], ["Si", 0.488, 0.9682, 0.3861], ["Si", 0.7841, 0.2647, 0.3854], ["Si", 0.5164, 0.5319, 0.3854], ["Si", 0.7198, 0.7354, 0.3856], ["Si", 0.1216, 0.3704, 0.3433], ["Si", 0.3773, 0.1246, 0.3525], ["Si", 0.1271, 0.8745, 0.3522], ["Si", 0.3812, 0.6299, 0.3436], ["Si", 0.6262, 0.3746, 0.3525], ["Si", 0.8812, 0.1301, 0.3432], ["Si", 0.6214, 0.8702, 0.3436], ["Si", 0.8763, 0.6252, 0.3523], ["Si", 0.0008, 0.2508, 0.3047], ["Si", 0.2513, 0.0004, 0.3112], ["Si", 0.0008, 0.7503, 0.3116], ["Si", 0.2508, 0.5007, 0.3082], ["Si", 0.5007, 0.2502, 0.3117], ["Si", 0.7505, 0.0003, 0.3083], ["Si", 0.5007, 0.7506, 0.3049], ["Si", 0.7505, 0.5002, 0.3113], ["Si", 0.125, 0.125, 0.2701], ["Si", 0.375, 0.375, 0.2701], ["Si", 0.125, 0.625, 0.2701], ["Si", 0.375, 0.875, 0.2701], ["Si", 0.625, 0.125, 0.2701], ["Si", 0.875, 0.375, 0.2701], ["Si", 0.625, 0.625, 0.2701], ["Si", 0.875, 0.875, 0.2701], ["Si", 0.0, 0.0, 0.2315], ["Si", 0.25, 0.25, 0.2315], ["Si", 0.0, 0.5, 0.2315], ["Si", 0.25, 0.75, 0.2315], ["Si", 0.5, 0.0, 0.2315], ["Si", 0.75, 0.25, 0.2315], ["Si", 0.5, 0.5, 0.2315], ["Si", 0.75, 0.75, 0.2315], ["Si", 0.125, 0.375, 0.1929], ["Si", 0.375, 0.125, 0.1929], ["Si", 0.125, 0.875, 0.1929], ["Si", 0.375, 0.625, 0.1929], ["Si", 0.625, 0.375, 0.1929], ["Si", 0.875, 0.125, 0.1929], ["Si", 0.625, 0.875, 0.1929], ["Si", 0.875, 0.625, 0.1929], ["Si", 0.0, 0.25, 0.1544], ["Si", 0.25, 0.0, 0.1544], ["Si", 0.0, 0.75, 0.1544], ["Si", 0.25, 0.5, 0.1544], ["Si", 0.5, 0.25, 0.1544], ["Si", 0.75, 0.0, 0.1544], ["Si", 0.5, 0.75, 0.1544], ["Si", 0.75, 0.5, 0.1544], ["Si", 0.125, 0.125, 0.1158], ["Si", 0.375, 0.375, 0.1158], ["Si", 0.125, 0.625, 0.1158], ["Si", 0.375, 0.875, 0.1158], ["Si", 0.625, 0.125, 0.1158], ["Si", 0.875, 0.375, 0.1158], ["Si", 0.625, 0.625, 0.1158], ["Si", 0.875, 0.875, 0.1158], ["Si", 0.9974, 0.0011, 0.0771], ["Si", 0.2473, 0.2534, 0.0794], ["Si", 0.9965, 0.5036, 0.0747], ["Si", 0.2466, 0.7522, 0.0759], ["Si", 0.5022, 0.996, 0.0764], ["Si", 0.7507, 0.2493, 0.0774], ["Si", 0.4964, 0.5054, 0.0802], ["Si", 0.7512, 0.7468, 0.0744], ["Si", 0.1343, 0.3827, 0.0392], ["Si", 0.3659, 0.1217, 0.0428], ["Si", 0.1123, 0.8715, 0.037], ["Si", 0.3787, 0.6263, 0.0396], ["Si", 0.6154, 0.375, 0.0442], ["Si", 0.8763, 0.1296, 0.037], ["Si", 0.6277, 0.8756, 0.0346], ["Si", 0.8657, 0.6154, 0.0311], ["Si", 0.0314, 0.2369, 0.0036], ["Si", 0.2212, 0.0245, 0.0045], ["Si", 0.9691, 0.7712, 0.9949], ["Si", 0.2859, 0.4802, 0.0004], ["Si", 0.4739, 0.2658, 0.0087], ["Si", 0.7735, 0.9885, 0.9969], ["Si", 0.5225, 0.7207, 0.9993], ["Si", 0.7035, 0.494, 0.9969], ["O", 0.2871, 0.8043, 0.8988], ["Nb", 0.5105, 0.6, 0.8218], ["O", 0.833, 0.2113, 0.6341], ["O", 0.6806, 0.5983, 0.6478], ["O", 0.0626, 0.5956, 0.5473], ["O", 0.3734, 0.6284, 0.8477], ["O", 0.0997, 0.6882, 0.8578], ["Nb", 0.0127, 0.0923, 0.8517], ["O", 0.6133, 0.523, 0.86], ["O", 0.8956, 0.1616, 0.8187], ["Nb", 0.7826, 0.5542, 0.6914], ["O", 0.3808, 0.367, 0.9898], ["Nb", 0.6817, 0.2295, 0.9383], ["O", 0.9971, 0.004, 0.6237], ["O", 0.9262, 0.9963, 0.42], ["O", 0.4652, 0.4462, 0.7952], ["O", 0.6149, 0.6102, 0.984], ["O", 0.0119, 0.0753, 0.7551], ["Nb", 0.3848, 0.8312, 0.7394], ["Nb", 0.252, 0.4994, 0.4355], ["Y", 0.7412, 0.9256, 0.9004], ["O", 0.4931, 0.766, 0.6246], ["O", 0.2606, 0.4213, 0.5738], ["Nb", 0.9785, 0.3426, 0.9131], ["O", 0.2514, 0.4983, 0.4891], ["Nb", 0.6698, 0.7402, 0.6178], ["O", 0.3832, 0.8688, 0.4008], ["O", 0.8569, 0.4698, 0.8948], ["O", 0.2024, 0.1389, 0.6022], ["O", 0.8561, 0.5994, 0.8237], ["O", 0.8378, 0.0182, 0.6837], ["O", 0.3327, 0.6697, 0.5514], ["Nb", 0.838, 0.0325, 0.6329], ["O", 0.0857, 0.2859, 0.6566], ["O", 0.6191, 0.746, 0.8358], ["O", 0.9068, 0.476, 0.6614], ["Nb", 0.23, 0.5452, 0.5412], ["O", 0.4531, 0.7444, 0.784], ["Nb", 0.4716, 0.0926, 0.8647], ["O", 0.5454, 0.049, 0.6843], ["O", 0.7689, 0.9985, 0.5776], ["O", 0.5422, 0.9403, 0.9067], ["O", 0.6481, 0.0079, 0.8415], ["O", 0.4598, 0.7818, 0.9615], ["O", 0.7365, 0.0532, 0.9548], ["O", 0.1971, 0.673, 0.7898], ["O", 0.1454, 0.1881, 0.8125], ["O", 0.866, 0.878, 0.9818], ["O", 0.5798, 0.1993, 0.8973], ["Y", 0.4335, 0.8468, 0.5658], ["Nb", 0.3206, 0.5262, 0.7087], ["O", 0.254, 0.3278, 0.4206], ["O", 0.8792, 0.5465, 0.7388], ["O", 0.0498, 0.8519, 0.5729], ["Y", 0.1587, 0.6449, 0.9195], ["O", 0.6204, 0.631, 0.4005], ["Nb", 0.3872, 0.902, 0.9282], ["O", 0.7546, 0.8265, 0.4211], ["O", 0.5155, 0.2543, 0.7439], ["O", 0.7659, 0.9987, 0.4881], ["O", 0.883, 0.3696, 0.4003], ["O", 0.9181, 0.9874, 0.8783], ["O", 0.8244, 0.2339, 0.9091], ["O", 0.5807, 0.0019, 0.4214], ["O", 0.0934, 0.4578, 0.9054], ["Nb", 0.0645, 0.6089, 0.8126], ["O", 0.7515, 0.173, 0.421], ["O", 0.1192, 0.9694, 0.8283], ["Nb", 0.951, 0.7275, 0.5601], ["O", 0.8485, 0.6998, 0.6007], ["O", 0.427, 0.9399, 0.8332], ["O", 0.509, 0.8139, 0.6983], ["O", 0.3664, 0.2286, 0.676], ["Nb", 0.7707, 0.5899, 0.8701], ["O", 0.7637, 0.7193, 0.7125], ["Y", 0.261, 0.3118, 0.6279], ["O", 0.7373, 0.3206, 0.775], ["O", 0.2824, 0.483, 0.6604], ["O", 0.0796, 0.5026, 0.4208], ["O", 0.6946, 0.4207, 0.7068], ["O", 0.7204, 0.834, 0.7738], ["O", 0.4243, 0.498, 0.421], ["O", 0.484, 0.4978, 0.7194], ["O", 0.1125, 0.4476, 0.8145], ["Nb", 0.755, 0.0001, 0.4354], ["O", 0.843, 0.7856, 0.524], ["O", 0.0311, 0.7253, 0.9564], ["O", 0.2967, 0.7002, 0.7171], ["O", 0.7434, 0.076, 0.7537], ["O", 0.9847, 0.311, 0.9653], ["O", 0.2861, 0.158, 0.7531], ["Nb", 0.5826, 0.8929, 0.8074], ["O", 0.2639, 0.9451, 0.5566], ["Nb", 0.5968, 0.4086, 0.7557], ["Y", 0.263, 0.8072, 0.8323], ["O", 0.7764, 0.7298, 0.8984], ["O", 0.2499, 0.6725, 0.4212], ["O", 0.258, 0.9076, 0.7709], ["O", 0.5537, 0.9443, 0.5259], ["O", 0.6562, 0.5673, 0.7773], ["O", 0.6392, 0.7695, 0.5654], ["O", 0.2511, 0.5511, 0.9626], ["O", 0.4096, 0.2063, 0.8332], ["Nb", 0.4398, 0.9184, 0.6546], ["O", 0.2709, 0.8932, 0.6343], ["O", 0.1209, 0.1314, 0.3999], ["O", 0.4803, 0.9978, 0.6117], ["O", 0.0617, 0.2119, 0.8872], ["O", 0.3371, 0.9726, 0.7027], ["O", 0.9625, 0.7377, 0.7802], ["Nb", 0.8515, 0.1871, 0.766], ["O", 0.9121, 0.2663, 0.7194], ["O", 0.5551, 0.1988, 0.976], ["O", 0.1242, 0.1284, 0.9884], ["O", 0.2913, 0.9691, 0.9674], ["O", 0.5155, 0.9591, 0.7589], ["O", 0.7136, 0.8798, 0.6439], ["Nb", 0.1723, 0.9762, 0.5983], ["Y", 0.2764, 0.3353, 0.7969], ["Nb", 0.4241, 0.1384, 0.7143], ["O", 0.7119, 0.3946, 0.9607], ["Nb", 0.7144, 0.9174, 0.5348], ["O", 0.2414, 0.4275, 0.7419], ["Y", 0.6863, 0.9184, 0.7147], ["Nb", 0.8118, 0.6776, 0.7687], ["O", 0.3441, 0.0588, 0.8972], ["Nb", 0.9293, 0.3047, 0.6687], ["Nb", 0.1615, 0.0596, 0.7774]]}, "definitions": "The barrier for holes is the channel's valence edge less the insulator's, and that for electrons is the insulator's conduction edge less the channel's. By our own rule, the glass's valence edge passes over one filled level for every 20 anions, which in oxides usually puts it 0.2 to 0.7 eV under the highest, and with nitrogen can put it further. Its conduction edge passes over up to as many empty levels that are spread over fewer than ten atoms.", "notes_on_the_results": {"why_null": "Most of this design's stacks have no gap, so charge can cross their interfaces and pin the line-up. The mean barriers are left null, as are those of each stack with no gap."}, "run_times": ["r²SCAN and HSE06 on the channel's crystal in our DFT code (8 atoms): 26 s on 16 vCPUs (Intel Xeon).", "melt, quench and vibrations of the glass with PET-MAD, 6 runs (99 atoms): 2,454 to 2,585 s each on 4 vCPUs (AMD EPYC).", "r²SCAN relaxation of the glass in our DFT code, 6 runs (99 atoms): 217 to 1,347 s each on 16 vCPUs (AMD EPYC, Intel Xeon).", "levels of the glass in our DFT code, once with HSE06 and twice with dielectric-dependent PBE0, 6 runs (99 atoms): 314 to 1,065 s each on 16 vCPUs (AMD EPYC, Intel Xeon).", "melt and quench of the insulator on the channel with PET-MAD, 10 runs (216 atoms): 656 to 1,357 s each on 16 vCPUs (AMD EPYC, Intel Xeon).", "r²SCAN relaxation of the stack in our DFT code, 10 runs (216 atoms): 137 to 649 s each on 16 vCPUs (AMD EPYC, Intel Xeon)."]}